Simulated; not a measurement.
{"formula": "PbMgF6", "space_group": "R-3", "property": "band gap", "method": {"name": "HSE06, without phonons or spin–orbit coupling, but for the values that name the coupling", "program": "dft", "known_error": "In our tests on ten ionic halides to which it gave 4 to 6 eV, HSE06 was 1.1 to 2.6 eV narrower than the measured band gap."}, "notes": ["The change that spin–orbit coupling makes to the gap is from HSE06 made self-consistent with it.", "Coordinates of k are in the reciprocal axes of the conventional cell."], "caution": "The crystal's structure or ground state is in some doubt; see the notes after the results.", "structure": {"cell": {"a": 5.185, "c": 14.162}, "sites": [["Pb", "3a", 0, 0, 0], ["Mg", "3b", 0, 0, 0.5], ["F", "18f", 0.0093, 0.3714, 0.2482]], "relaxed_in": "r²SCAN", "starting_structure": "a measured one from the Crystallography Open Database"}, "values": {"band_gap_eV": 5.44, "gap_type": "indirect", "valence_top_at": "zone-boundary point k = (0, 0.5, 1)", "conduction_bottom_at": "Γ", "least_direct_gap_eV": 5.49, "least_direct_gap_at": "Γ", "band_gap_with_spin_orbit_eV": 5.46, "least_direct_gap_with_spin_orbit_eV": 5.5}, "ground_state": {"method": "r²SCAN", "program": "dft", "energy_above_hull_meV_per_atom": 0, "band_gap_eV": 4.05, "band_gap_with_spin_orbit_eV": 4.07, "magnetic_order": "none"}, "notes_on_the_results": {"notes": ["The remaining notes are on the crystal's structure and ground state.", "Learned potentials relaxed some other structures of this formula and put them higher, and DFT didn't calculate them, so one may still be lower."]}, "run_times": {"this_property": ["HSE06 single point with band energies, 2 runs (8 atoms): 10 s (50 k-points, bands at 2 k-points) and 13 s (4×4×4 k-mesh, bands at 1 k-point) on 16 vCPUs (AMD EPYC).", "HSE06+SOC single point with band energies (8 atoms, 50 k-points, bands at 2 k-points): 49 s on 16 vCPUs (AMD EPYC).", "Together these used 19 vCPU-minutes."]}}